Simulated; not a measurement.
{"formula": "VNi5Al4", "space_group": "P4/mmm", "property": "altermagnetism and spin splitting", "method": {"name": "r²SCAN", "program": "dft", "known_error": "Its classing of a given order agreed with a second analysis for all 137 antiferromagnets in our tests, so it is as sure as the calculated order and structure."}, "notes": ["The remaining notes are on the crystal's structure and ground state.", "r²SCAN can give a metal moments that are too large, or that the real one lacks, and can choose the wrong order."], "caution": "The crystal's structure or ground state is in some doubt; see the notes after the results.", "structure": {"cell": {"a": 2.833, "c": 14.754}, "sites": [["V", "1a", 0, 0, 0], ["Ni", "1d", 0.5, 0.5, 0.5], ["Ni", "2h", 0.5, 0.5, 0.106], ["Ni", "2h", 0.5, 0.5, 0.3043], ["Al", "2g", 0, 0, 0.2044], ["Al", "2g", 0, 0, 0.4019]], "relaxed_in": "r²SCAN", "starting_structure": "a calculated one from the Alexandria database"}, "values": {"is_altermagnet": false, "largest_spin_moment_within_a_sphere_μB": 1.34}, "ground_state": {"method": "r²SCAN", "program": "dft", "energy_above_hull_meV_per_atom": 22, "magnetic_order": "antiferromagnetic", "kind_of_order_is_decided_in_this_method": false}, "notes_on_the_results": {"notes": ["In the calculated order, spins are parallel out to 14.45 Å, and opposed in all of the V–V pairs at 14.75 Å and in all at 15.02 Å. The real crystal's pattern can be another.", "It isn't an altermagnet, since a translation takes one spin's atoms to the other's, which makes the two spins' bands the same at every k-point. None of the orders that were searched is one.", "The remaining notes are on the crystal's structure and ground state.", "The magnetic order is undecided, since the lowest states are too close to rank with confidence."]}}